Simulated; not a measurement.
{"material": "amorphous Zr₀.₇Al₀.₃O₁.₈₅ on monolayer WS₂", "family": "amorphous insulators on monolayer channels", "design": {"channel": "WS2", "host": "Zr", "guest": "Al", "share": 0.3, "nitrogen": 0}, "what": "one periodic stack of amorphous Zr₀.₇Al₀.₃O₁.₈₅ and monolayer WS₂, with two interfaces", "formula": "Al12W12Zr28H8O78S24", "method": "A stack is periodic, with one perfect trigonal prismatic sheet of 12 formula units between the two faces of a film of the insulator. The film was melted and quenched alone by the learned potential PET-MAD, with every mass set to 25 u, and four hydrogens on each face, which extra anions balance (two H₂O in an oxide). Restraints kept it within 21 Å, the anions apart, and each hydrogen on an anion near its face. That potential, with D3's dispersion, laid the sheet on the film and set the stack's height. Then r²SCAN+rVV10 relaxed its atoms for up to about eight steps at Γ, and r²SCAN at one other k-point lined up the sheet and the film's middle by the potentials at their atoms. The insulator's edges are medians over 6 cells of the glass alone, which PET-MAD quenched and r²SCAN relaxed. They are from PBE0 with 1/ε∞ of exact exchange, in one snapshot of PET-MAD's zero-point and 300 K vibrations. The sheet is cut from the 2H crystal, as r²SCAN+rVV10 relaxes that. Its edges are the free sheet's in HSE06, each moved as spin–orbit coupling moves r²SCAN's. The code is our DFT code, but for the crystal, the spin–orbit shifts and the glass's ε∞, which are VASP's.", "check_against_measurements": {"summary": "This method failed its check, against 20 barriers for holes by photoemission on MoS₂ and WS₂ of one or more layers. A change of insulator was 1.31 eV off (root mean square), where 0.5 was allowed and predicting no change gives 1.28. The values were 1.0 eV off, and the worst, one each of TiO₂ and ZnO, 2.5 eV. Three changes of channel on silica were 0.95 eV off, against 0.57. Six conduction edges by internal photoemission were from 0.4 eV too low to 1.4 eV too high. These figures are from before hydrogen was tethered to the anions in the melt. The channel's gap, which the barrier for electrons subtracts, is unchecked, as are the density, the permittivity and the bonds.", "properties": {}}, "caveats": ["The barriers rest on the dipoles of the film's faces, which the potential and the assumed amount of hydrogen set, and the standard errors leave that out. The potential feels no long-range field, and nothing keeps a film unpolarised. So a stack's barriers are for the film's middle, between faces whose own can differ by 2 eV. An insulator that is grown on a sheet may meet it quite differently, and its screening of the sheet's gap isn't included.", "A stack has a gap if r²SCAN gives it over 0.3 eV at its one k-point. The others are averaged in, and the mean is unsound if they are the majority.", "By our own rule, a cell is partly crystallised if its cations' strongest Bragg peak is over half a perfect crystal's. Glassy ones have 0.15 to 0.4 of it, and some lie between.", "The hybrid's gaps of these glasses can miss those of real films by about 2 eV either way. Silica's is 9.9 eV against a measured 8.9 (Afanas'ev and Stesmans, 2000).", "The quick quench leaves defects in some films, such as molecules of water, or silicon with under four anions."], "against_photoemission": "This very pair wasn't compared. In the check's ZrO₂ on monolayer WS₂, the barrier for holes is 0.57 eV below one group's measured value. This design may miss by another amount.", "this_stack": {"electron_barrier_ev": 1.622, "hole_barrier_ev": 2.317, "r2scan_gap_at_one_k_point_ev": 2.505}, "mean_of_all_stacks": {"electron_barrier_ev": 1.855, "hole_barrier_ev": 2.085, "percent_with_a_gap": 100.0}, "partly_crystallised": false, "strongest_bragg_peak_of_the_cations": 0.241, "closest_pair_across_without_hydrogen": {"atoms": "S–O", "angstrom": 3.03}, "hydrogens_on_no_anion": 0, "oxygens_with_two_or_more_hydrogens": 0, "quench_ps": 14.4, "structure_from_learned_potential": {"lattice_angstrom": [[10.97, 0.0, 0.0], [-5.485, 9.5, 0.0], [0.0, 0.0, 25.543]], "sites_fractional": [["W", 0.1546, 0.653, 0.0594], ["S", 0.8204, 0.3204, 0.9981], ["S", 0.8202, 0.3195, 0.1206], ["W", 0.3205, 0.9865, 0.0589], ["S", 0.9873, 0.6525, 0.9993], ["S", 0.9871, 0.6535, 0.1205], ["W", 0.1531, 0.1521, 0.0586], ["S", 0.8209, 0.8205, 0.9983], ["S", 0.8198, 0.8196, 0.1205], ["W", 0.3192, 0.4856, 0.0582], ["S", 0.9862, 0.1526, 0.9979], ["S", 0.9875, 0.1532, 0.1202], ["W", 0.4873, 0.8207, 0.0586], ["S", 0.153, 0.4864, 0.9978], ["S", 0.1546, 0.4862, 0.1201], ["W", 0.4877, 0.3195, 0.0587], ["S", 0.1529, 0.985, 0.9977], ["S", 0.1541, 0.9871, 0.1202], ["W", 0.6548, 0.6533, 0.0588], ["S", 0.3206, 0.3194, 0.9974], ["S", 0.3199, 0.3195, 0.1187], ["W", 0.8199, 0.9864, 0.0594], ["S", 0.4878, 0.6535, 0.9976], ["S", 0.4861, 0.6518, 0.1185], ["W", 0.6538, 0.1531, 0.0591], ["S", 0.3201, 0.8194, 0.9977], ["S", 0.3217, 0.8205, 0.1201], ["W", 0.8198, 0.4856, 0.0597], ["S", 0.4874, 0.1528, 0.9977], ["S", 0.4871, 0.1534, 0.1202], ["W", 0.9871, 0.8204, 0.0595], ["S", 0.6552, 0.4872, 0.9979], ["S", 0.6531, 0.4867, 0.1203], ["W", 0.9868, 0.3196, 0.0592], ["S", 0.6542, 0.9867, 0.9978], ["S", 0.653, 0.9865, 0.1202], ["O", 0.3892, 0.0283, 0.7519], ["O", 0.625, 0.6336, 0.6052], ["O", 0.3607, 0.3792, 0.2401], ["Zr", 0.688, 0.5623, 0.5429], ["O", 0.8167, 0.8376, 0.7919], ["Zr", 0.3424, 0.6382, 0.6947], ["O", 0.5698, 0.79, 0.7312], ["Al", 0.8779, 0.1553, 0.4184], ["Zr", 0.5347, 0.4568, 0.4227], ["O", 0.1398, 0.2208, 0.7383], ["O", 0.4079, 0.3047, 0.358], ["Zr", 0.7096, 0.034, 0.5258], ["O", 0.3023, 0.6012, 0.5472], ["O", 0.0813, 0.8877, 0.7501], ["O", 0.1876, 0.5693, 0.3446], ["Zr", 0.3481, 0.2318, 0.5214], ["Zr", 0.6483, 0.6576, 0.7619], ["Al", 0.9269, 0.0315, 0.6292], ["Zr", 0.3784, 0.6675, 0.3759], ["Al", 0.6855, 0.2153, 0.6898], ["O", 0.1501, 0.7741, 0.4692], ["O", 0.3925, 0.8377, 0.4213], ["Zr", 0.6626, 0.9451, 0.6806], ["Zr", 0.7496, 0.8164, 0.4394], ["O", 0.1221, 0.3372, 0.5155], ["Zr", 0.6602, 0.7881, 0.2916], ["O", 0.9594, 0.8444, 0.4515], ["O", 0.3745, 0.5381, 0.6279], ["Al", 0.2382, 0.8947, 0.7266], ["O", 0.7931, 0.1481, 0.7085], ["O", 0.3767, 0.1181, 0.445], ["O", 0.5415, 0.3958, 0.4999], ["O", 0.622, 0.3993, 0.5998], ["O", 0.881, 0.448, 0.3086], ["O", 0.2344, 0.7277, 0.7316], ["O", 0.9483, 0.6121, 0.3908], ["O", 0.3266, 0.3401, 0.4521], ["O", 0.3131, 0.3157, 0.5851], ["O", 0.2804, 0.5741, 0.4455], ["O", 0.6136, 0.7192, 0.5112], ["Al", 0.3845, 0.1411, 0.3752], ["O", 0.5068, 0.53, 0.8111], ["Zr", 0.9329, 0.6288, 0.4702], ["O", 0.583, 0.2975, 0.2673], ["O", 0.2183, 0.492, 0.7703], ["O", 0.8126, 0.603, 0.7806], ["O", 0.0658, 0.9883, 0.8385], ["Zr", 0.9879, 0.0085, 0.7629], ["O", 0.5566, 0.8552, 0.3439], ["O", 0.8189, 0.4779, 0.5298], ["O", 0.847, 0.9617, 0.5065], ["O", 0.0145, 0.9594, 0.596], ["O", 0.9989, 0.7997, 0.3017], ["O", 0.4589, 0.8041, 0.6406], ["O", 0.4405, 0.5845, 0.3104], ["Al", 0.464, 0.2049, 0.7529], ["Zr", 0.494, 0.4367, 0.6478], ["Al", 0.1252, 0.5879, 0.7768], ["O", 0.4052, 0.2909, 0.7085], ["O", 0.5384, 0.6374, 0.4085], ["Zr", 0.334, 0.3843, 0.7693], ["O", 0.8695, 0.9611, 0.6926], ["O", 0.9661, 0.453, 0.7479], ["O", 0.4885, 0.8865, 0.5372], ["O", 0.5773, 0.7976, 0.2269], ["O", 0.7368, 0.6111, 0.4584], ["Zr", 0.9674, 0.7582, 0.8246], ["O", 0.8013, 0.3631, 0.6545], ["Zr", 0.0002, 0.4543, 0.3762], ["Zr", 0.0126, 0.3013, 0.7163], ["O", 0.3969, 0.1059, 0.561], ["Zr", 0.9758, 0.9469, 0.3364], ["O", 0.6863, 0.6139, 0.2745], ["Zr", 0.1697, 0.3974, 0.5954], ["Zr", 0.303, 0.7385, 0.495], ["O", 0.0885, 0.6743, 0.8251], ["O", 0.4037, 0.256, 0.8103], ["Zr", 0.8432, 0.6136, 0.3231], ["Zr", 0.1765, 0.9569, 0.4423], ["O", 0.8541, 0.9627, 0.2839], ["Al", 0.5494, 0.9711, 0.3915], ["O", 0.6744, 0.983, 0.4388], ["Zr", 0.5024, 0.7074, 0.5764], ["O", 0.7431, 0.1362, 0.2608], ["O", 0.1962, 0.02, 0.3662], ["O", 0.2212, 0.7961, 0.5673], ["O", 0.7916, 0.7708, 0.3611], ["O", 0.8844, 0.718, 0.8948], ["O", 0.5573, 0.0605, 0.6615], ["Zr", 0.7043, 0.2463, 0.309], ["Al", 0.9757, 0.9242, 0.5254], ["O", 0.9378, 0.1669, 0.7906], ["O", 0.6945, 0.1771, 0.5661], ["Al", 0.9742, 0.3624, 0.5088], ["O", 0.1484, 0.4751, 0.6692], ["Zr", 0.8274, 0.5123, 0.7128], ["Zr", 0.5105, 0.4172, 0.2914], ["O", 0.0591, 0.3092, 0.4089], ["O", 0.1487, 0.0545, 0.5043], ["O", 0.9069, 0.0178, 0.3994], ["O", 0.662, 0.4642, 0.3626], ["O", 0.9751, 0.3997, 0.5748], ["O", 0.0262, 0.2156, 0.6371], ["O", 0.6463, 0.2973, 0.7394], ["Zr", 0.4074, 0.9669, 0.6025], ["Al", 0.2001, 0.3876, 0.4534], ["O", 0.6692, 0.5535, 0.6971], ["Zr", 0.0666, 0.8001, 0.6104], ["O", 0.7449, 0.9606, 0.6041], ["O", 0.5214, 0.101, 0.3591], ["O", 0.9565, 0.6568, 0.66], ["O", 0.0051, 0.4881, 0.4605], ["O", 0.8175, 0.2392, 0.3739], ["O", 0.2427, 0.9198, 0.656], ["O", 0.4395, 0.5315, 0.7163], ["O", 0.9224, 0.7407, 0.5427], ["Al", 0.7867, 0.3584, 0.5849], ["O", 0.8489, 0.2041, 0.4822], ["H", 0.3753, 0.5563, 0.2812], ["H", 0.3268, 0.3334, 0.2069], ["H", 0.7958, 0.0865, 0.2632], ["H", 0.5411, 0.7607, 0.1928], ["H", 0.8432, 0.1388, 0.801], ["H", 0.0289, 0.0096, 0.8692], ["H", 0.4717, 0.319, 0.8354], ["H", 0.8988, 0.6651, 0.9217]]}, "structure_after_r2scan": {"lattice_angstrom": [[10.97, 0.0, 0.0], [-5.485, 9.5, 0.0], [0.0, 0.0, 25.543]], "sites_fractional": [["W", 0.0939, 0.6082, 0.0647], ["S", 0.7601, 0.2756, 0.0029], ["S", 0.7595, 0.2744, 0.126], ["W", 0.2597, 0.9417, 0.0643], ["S", 0.9265, 0.6073, 0.004], ["S", 0.9266, 0.6082, 0.1262], ["W", 0.0922, 0.1071, 0.064], ["S", 0.7598, 0.775, 0.003], ["S", 0.76, 0.7753, 0.1261], ["W", 0.259, 0.4413, 0.064], ["S", 0.9259, 0.108, 0.0028], ["S", 0.9262, 0.1079, 0.1258], ["W", 0.4268, 0.7758, 0.064], ["S", 0.0928, 0.4417, 0.0028], ["S", 0.0932, 0.4412, 0.126], ["W", 0.4269, 0.2751, 0.0642], ["S", 0.0926, 0.9407, 0.0028], ["S", 0.0931, 0.9417, 0.1259], ["W", 0.5939, 0.6085, 0.0644], ["S", 0.2595, 0.2745, 0.0027], ["S", 0.2587, 0.2738, 0.1248], ["W", 0.7594, 0.9414, 0.0644], ["S", 0.427, 0.6084, 0.0029], ["S", 0.4258, 0.6078, 0.125], ["W", 0.5932, 0.1087, 0.064], ["S", 0.2596, 0.7749, 0.0029], ["S", 0.2606, 0.7756, 0.1259], ["W", 0.7592, 0.441, 0.0648], ["S", 0.4262, 0.1083, 0.0027], ["S", 0.4267, 0.1085, 0.1257], ["W", 0.9263, 0.7752, 0.0646], ["S", 0.5938, 0.442, 0.0029], ["S", 0.5927, 0.4414, 0.1261], ["W", 0.9264, 0.275, 0.0644], ["S", 0.5935, 0.942, 0.0026], ["S", 0.5934, 0.9433, 0.1253], ["O", 0.4088, 0.0416, 0.7511], ["O", 0.6457, 0.6489, 0.6044], ["O", 0.3664, 0.3799, 0.2412], ["Zr", 0.7065, 0.5782, 0.5403], ["O", 0.8397, 0.8536, 0.7899], ["Zr", 0.3649, 0.654, 0.6928], ["O", 0.5908, 0.8046, 0.7289], ["Al", 0.8928, 0.1672, 0.4167], ["Zr", 0.5521, 0.4701, 0.421], ["O", 0.1625, 0.2357, 0.7366], ["O", 0.4238, 0.3173, 0.3568], ["Zr", 0.7272, 0.0506, 0.524], ["O", 0.3184, 0.6148, 0.5461], ["O", 0.1022, 0.9016, 0.7478], ["O", 0.2044, 0.5809, 0.3431], ["Zr", 0.3679, 0.2466, 0.5194], ["Zr", 0.6708, 0.6732, 0.76], ["Al", 0.9485, 0.048, 0.6277], ["Zr", 0.3949, 0.6805, 0.3749], ["Al", 0.7059, 0.2312, 0.6894], ["O", 0.1674, 0.7889, 0.4675], ["O", 0.4095, 0.8512, 0.42], ["Zr", 0.6843, 0.9615, 0.6787], ["Zr", 0.7658, 0.8277, 0.4365], ["O", 0.1374, 0.3536, 0.514], ["Zr", 0.6739, 0.7976, 0.2894], ["O", 0.9765, 0.8583, 0.4489], ["O", 0.3947, 0.5525, 0.6259], ["Al", 0.2591, 0.9092, 0.7245], ["O", 0.8159, 0.1658, 0.706], ["O", 0.3926, 0.1326, 0.443], ["O", 0.562, 0.4072, 0.4971], ["O", 0.6396, 0.414, 0.5967], ["O", 0.8965, 0.4596, 0.3063], ["O", 0.2558, 0.7423, 0.7292], ["O", 0.965, 0.6239, 0.3882], ["O", 0.3444, 0.3569, 0.4512], ["O", 0.3321, 0.331, 0.5828], ["O", 0.2978, 0.5876, 0.4441], ["O", 0.626, 0.7172, 0.5094], ["Al", 0.4, 0.1534, 0.3731], ["O", 0.5294, 0.5447, 0.8087], ["Zr", 0.9508, 0.643, 0.4675], ["O", 0.5942, 0.3049, 0.2662], ["O", 0.241, 0.5076, 0.7684], ["O", 0.8351, 0.6197, 0.779], ["O", 0.0892, 0.0032, 0.8367], ["Zr", 0.0104, 0.0233, 0.7612], ["O", 0.5731, 0.8669, 0.3426], ["O", 0.8369, 0.4909, 0.5267], ["O", 0.8564, 0.9662, 0.5046], ["O", 0.0326, 0.9734, 0.5938], ["O", 0.0139, 0.8119, 0.2989], ["O", 0.4821, 0.8198, 0.6385], ["O", 0.4553, 0.5926, 0.3108], ["Al", 0.4865, 0.2187, 0.7525], ["Zr", 0.5141, 0.4516, 0.6461], ["Al", 0.1475, 0.6026, 0.7746], ["O", 0.4296, 0.3055, 0.7075], ["O", 0.5568, 0.6523, 0.407], ["Zr", 0.3561, 0.3986, 0.7677], ["O", 0.8899, 0.9759, 0.6907], ["O", 0.9885, 0.4677, 0.7456], ["O", 0.509, 0.8973, 0.5348], ["O", 0.5743, 0.7907, 0.2264], ["O", 0.7552, 0.6245, 0.4549], ["Zr", 0.9901, 0.7739, 0.8239], ["O", 0.8137, 0.379, 0.6528], ["Zr", 0.0167, 0.4664, 0.3741], ["Zr", 0.035, 0.3163, 0.7146], ["O", 0.4095, 0.1155, 0.5589], ["Zr", 0.9917, 0.9595, 0.3332], ["O", 0.7002, 0.6236, 0.2725], ["Zr", 0.1885, 0.4122, 0.5935], ["Zr", 0.3191, 0.752, 0.4937], ["O", 0.1096, 0.689, 0.8223], ["O", 0.4231, 0.2692, 0.8092], ["Zr", 0.8592, 0.6256, 0.321], ["Zr", 0.1922, 0.9717, 0.4407], ["O", 0.8661, 0.9699, 0.2804], ["Al", 0.5656, 0.9837, 0.3898], ["O", 0.6916, 0.9983, 0.4371], ["Zr", 0.52, 0.718, 0.5742], ["O", 0.7553, 0.1422, 0.2612], ["O", 0.2111, 0.0331, 0.3645], ["O", 0.2432, 0.812, 0.5654], ["O", 0.8079, 0.7828, 0.3584], ["O", 0.9099, 0.7373, 0.8942], ["O", 0.5774, 0.076, 0.6611], ["Zr", 0.7191, 0.2584, 0.3075], ["Al", 0.9916, 0.9376, 0.5234], ["O", 0.9594, 0.1809, 0.7884], ["O", 0.7026, 0.1892, 0.564], ["Al", 0.989, 0.3795, 0.508], ["O", 0.1698, 0.4907, 0.6671], ["Zr", 0.8505, 0.5293, 0.7115], ["Zr", 0.524, 0.4267, 0.2897], ["O", 0.0747, 0.3215, 0.4073], ["O", 0.164, 0.0698, 0.5024], ["O", 0.9209, 0.0295, 0.3966], ["O", 0.6775, 0.4749, 0.3599], ["O", 0.9872, 0.41, 0.5744], ["O", 0.048, 0.2312, 0.636], ["O", 0.6691, 0.3113, 0.7403], ["Zr", 0.431, 0.9836, 0.6008], ["Al", 0.2152, 0.4008, 0.452], ["O", 0.6905, 0.5666, 0.6956], ["Zr", 0.0884, 0.8165, 0.6083], ["O", 0.7689, 0.9835, 0.6022], ["O", 0.537, 0.1134, 0.3578], ["O", 0.9812, 0.6741, 0.6586], ["O", 0.025, 0.5038, 0.4587], ["O", 0.8326, 0.2528, 0.3727], ["O", 0.2649, 0.9361, 0.6539], ["O", 0.4601, 0.545, 0.7139], ["O", 0.94, 0.7545, 0.5405], ["Al", 0.798, 0.3722, 0.5831], ["O", 0.868, 0.2186, 0.481], ["H", 0.3853, 0.5627, 0.2832], ["H", 0.3146, 0.3264, 0.2111], ["H", 0.8126, 0.0971, 0.2625], ["H", 0.5046, 0.7293, 0.2017], ["H", 0.8666, 0.1554, 0.8007], ["H", 0.0555, 0.0254, 0.8681], ["H", 0.4877, 0.3276, 0.8361], ["H", 0.906, 0.6789, 0.9229]]}, "definitions": "The barrier for holes is the channel's valence edge less the insulator's, and that for electrons is the insulator's conduction edge less the channel's. By our own rule, the glass's valence edge passes over one filled level for every 20 anions, which in oxides usually puts it 0.2 to 0.7 eV under the highest, and with nitrogen can put it further. Its conduction edge passes over up to as many empty levels that are spread over fewer than ten atoms.", "run_times": ["r²SCAN and HSE06 on the channel in our DFT code, 2 runs (3 to 12 atoms): 22 to 28 s each on 16 vCPUs (AMD EPYC, Intel Xeon).", "melt, quench and vibrations of the glass with PET-MAD, 6 runs (114 atoms): 1,701 to 1,749 s each on 4 vCPUs (AMD EPYC).", "r²SCAN relaxation of the glass in our DFT code, 6 runs (114 atoms): 88 to 669 s each on 16 vCPUs (AMD EPYC).", "levels of the glass in our DFT code, once with HSE06 and twice with dielectric-dependent PBE0, 6 runs (114 atoms): 209 to 320 s each on 16 vCPUs (AMD EPYC).", "melt and quench of the film with PET-MAD, 16 runs (126 atoms): 695 to 2,047 s each on 4 vCPUs (AMD EPYC, Intel Xeon).", "relaxation of the sheet on the film with PET-MAD and D3, 16 runs (162 atoms): 401 to 667 s each on 4 vCPUs (AMD EPYC).", "r²SCAN+rVV10 relaxation of the stack in our DFT code, 16 runs (162 atoms): 51 to 120 s each on 16 vCPUs (AMD EPYC, Intel Xeon)."]}